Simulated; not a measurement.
{"formula": "Ca2CdO3", "space_group": "Immm", "property": "effective masses", "method": {"name": "r²SCAN without spin–orbit coupling or phonons, as the bare bands' conductivity masses, averaged over each edge's carriers at 300 K", "program": "The DFT code and BoltzTraP2 26.3.1", "known_error": "In our tests against HSE06 with spin–orbit coupling, r²SCAN's mean masses were 8% off for the electrons of 12 semiconductors and 13% off for the holes of nine, which were mostly too light."}, "notes": ["A carrier's mass is the harmonic mean over directions.", "The distance to the next band is the least at one k-point, among the states within 0.1 eV of the edge.", "Coordinates of k are in the reciprocal axes of the conventional cell.", "The remaining notes are on the crystal's structure and ground state.", "The gap in r²SCAN is typically 20 to 30% too narrow, by our tests."], "values": {"electron_mass_mₑ": 0.37, "electron_masses_by_direction_mₑ": {"along a": 0.36, "along c": 0.36, "along b": 0.4}, "electron_density_of_states_mass_mₑ": 0.37, "effective_density_of_conduction_states_at_300_K_per_cm3": 5.6e+18, "conduction_bottom_at": "Γ", "distance_to_the_next_conduction_band_eV": 3.15, "hole_mass_mₑ": 1.6, "hole_masses_by_direction_mₑ": {"along b": 0.72, "along c": 3.2, "along a": 6.0}, "hole_density_of_states_mass_mₑ": 3.6, "effective_density_of_valence_states_at_300_K_per_cm3": 1.7e+20, "valence_top_at": "zone-boundary point k = (0, 0.5, 0.5)", "distance_to_the_next_valence_band_eV": 0.21}, "structure": {"cell": {"a": 3.377, "b": 4.767, "c": 10.043}, "sites": [["Ca", "4i", 0, 0, 0.335], ["Cd", "2a", 0, 0, 0], ["O", "2d", 0.5, 0, 0.5], ["O", "4j", 0.5, 0, 0.1681]], "relaxed_in": "r²SCAN", "starting_structure": "a calculated one from the Alexandria database"}, "ground_state": {"method": "r²SCAN", "program": "dft", "energy_above_hull_meV_per_atom": 0, "magnetic_order": "none"}, "run_times": {"this_property": ["r²SCAN single point with band energies, 5 runs (6 atoms, 120 k-points): from 7 s (bands at 110 k-points) to 19 s (bands at 320 k-points) on 4 vCPUs (Intel Xeon), summing to 73 s.", "BoltzTraP2, band interpolation and Boltzmann transport (6 atoms, 3 bands, 615 irreducible k-points): 8 s on 4 vCPUs (AMD EPYC).", "Together these used 5.4 vCPU-minutes."]}}